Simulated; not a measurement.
{"formula": "Ta4Nb3Sn", "space_group": "P4/mmm", "property": "Bader charges", "method": {"name": "r²SCAN, with Bader's analysis of the density", "program": "our DFT code", "known_error": "In our tests on over 100 crystals, our DFT code's and VASP's mean charges of an element differed by 0.01 e in the median, and by about 0.3 e at most, in perchlorates, where our DFT code's match a calculation with all the electrons."}, "notes": ["Sites are numbered by element in the order of the structure's list, and are given only where an element's atoms differ by 0.05 e or more.", "A Bader charge is not an oxidation state: in a salt it's usually smaller, and in an alloy it also counts how the atoms share the space.", "Our own script averages the atoms' charges, and gives any maximum of the density on a bond between two like atoms of a non-metal or metalloid to those atoms.", "Electrons between the atoms, as in an electride, count as an atom's unless the density has a maximum there.", "The values leave out spin–orbit coupling."], "structure": {"cell": {"a": 4.719, "c": 6.629}, "sites": [["Ta", "4i", 0, 0.5, 0.2356], ["Nb", "1a", 0, 0, 0], ["Nb", "1b", 0, 0, 0.5], ["Nb", "1c", 0.5, 0.5, 0], ["Sn", "1d", 0.5, 0.5, 0.5]], "relaxed_in": "r²SCAN", "starting_structure": "a calculated one from the Alexandria database"}, "values": {"mean_charges_e": {"Ta": 0.09, "Nb": 0.15, "Sn": -0.84}, "charges_of_unlike_sites_e": {"Nb1": 0.29, "Nb2": 0.17, "Nb3": 0.0}, "mean_basin_volumes_Å3": {"Ta": 18.5, "Nb": 17.1, "Sn": 22.3}}, "ground_state": {"method": "r²SCAN", "program": "our DFT code", "energy_above_hull_meV_per_atom": 106, "magnetic_order": "none"}, "run_times": {"this_property": ["Our DFT code, r²SCAN single point with Bader charges (8 atoms, 576 k-points): 39 s on 4 vCPUs (Intel Xeon)."]}}